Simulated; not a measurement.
{"formula": "Ni2HfSn", "space_group": "Fm-3m", "property": "the elastic constants, and the bulk, shear and Young's moduli, in a hybrid", "method": {"name": "small strains in a hybrid, starting from the crystal as relaxed in B3LYP", "program": "dft", "run_in": "B3LYP", "as_run": ["The DFT code strained the relaxed crystal in B3LYP. Its stresses are corrected for a coarse k-mesh by runs of r²SCAN. r²SCAN has next to no gap there, so that correction is rough. With unscreened exchange a metal's shear constants may be further off."], "in_general": "The crystal is strained slightly along each independent direction, in the hybrid that relaxed it and its own magnetic order. Each cell's atoms are relaxed on a coarse k-mesh, and r²SCAN's change of stress on a fine one corrects for that, except in a magnetic or correlated insulator, or where a strain nearly closes r²SCAN's gap. The moduli are Hill's means at 0 K. The DFT code relaxes the crystal and each strained cell's atoms, and gives the stresses. Our own scripts combine them and fit the constants.", "caveats": ["Those differ slightly, which adds to the error of any difference between the runs, and can by itself fail a check."]}, "caution": "Some of these results are doubtful; see the notes after them.", "values": {"bulk_modulus_in_GPa": 151, "shear_modulus_in_GPa": 48, "Young's_modulus_in_GPa": 130}, "structure": {"cell": {"a": 6.307}, "sites": [["Ni", "8c", 0.25, 0.25, 0.25], ["Hf", "4a", 0, 0, 0], ["Sn", "4b", 0.5, 0.5, 0.5]], "relaxed_in": "B3LYP", "starting_structure": "a measured one from the Crystallography Open Database"}, "notes_on_the_results": {"notes": ["The DFT code strained the relaxed crystal in B3LYP. Its stresses are corrected for a coarse k-mesh by runs of r²SCAN. r²SCAN has next to no gap there, so that correction is rough. With unscreened exchange a metal's shear constants may be further off.", "Elastic constants in GPa (atoms relaxed under strains of about 2%): C₁₁ = 185, C₁₂ = 134, C₄₄ = 72.9.", "A polycrystal, by Hill's mean: bulk modulus 151 GPa, shear modulus 47.8 GPa, Young's modulus 130 GPa, Poisson's ratio 0.36.", "With 512 k-points on the coarse mesh in place of 343, the bulk and shear moduli are 151 and 50.2 GPa, and single strains' stiffnesses move by up to 12%.", "Held at the hybrid's lattice and not its own, and with its atoms relaxed, r²SCAN gives a bulk modulus of 142 GPa and a shear modulus of 48.2 GPa."], "on_the_method": {"caveats": ["With 512 k-points on the coarse mesh in place of 343, the bulk and shear moduli are 151 and 50.2 GPa, and single strains' stiffnesses move by up to 12%."]}}, "run_times": {"this_calculation": ["r²SCAN relaxation in a fixed cell for the elastic constants, 3 runs (4 atoms, 17×17×17 k-mesh): from 5 s (1 step) to 95 s (3 steps) on 16 vCPUs, summing to 3.2 min.", "B3LYP relaxation in a fixed cell for the elastic constants, 2 runs (4 atoms, 7×7×7 k-mesh, 3 steps): 93 s to 1.9 min each on 16 vCPUs (AMD EPYC).", "r²SCAN single point for the elastic constants, 4 runs (4 atoms): from 6 s (7×7×7 k-mesh) to 10 s (8×8×8 k-mesh) on 4 vCPUs (Intel Xeon), summing to 32 s.", "r²SCAN single point for the elastic constants (4 atoms, 17×17×17 k-mesh): 10 s on 16 vCPUs (AMD EPYC).", "r²SCAN single point for the elastic constants (4 atoms, 17×17×17 k-mesh): 61 s on 4 vCPUs (Intel Xeon).", "B3LYP single point for the elastic constants, 2 runs (4 atoms, 8×8×8 k-mesh): 80 to 86 s each on 16 vCPUs (Intel Xeon).", "Together these used 2.7 vCPU-hours."]}}